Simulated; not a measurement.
{"formula": "Co5Ni2Rh", "space_group": "Pmmn", "property": "Bader charges", "method": {"name": "r²SCAN, with Bader's analysis of the density", "program": "our DFT code", "known_error": "In our tests on over 100 crystals, our DFT code's and VASP's mean charges of an element differed by 0.01 e in the median, and by about 0.3 e at most, in perchlorates, where our DFT code's match a calculation with all the electrons."}, "notes": ["Sites are numbered by element in the order of the structure's list, and are given only where an element's atoms differ by 0.05 e or more.", "A Bader charge is not an oxidation state: in a salt it's usually smaller, and in an alloy it also counts how the atoms share the space.", "Our own script averages the atoms' charges, and gives any maximum of the density on a bond between two like atoms of a non-metal or metalloid to those atoms.", "Electrons between the atoms, as in an electride, count as an atom's unless the density has a maximum there.", "The remaining notes are on the crystal's structure and ground state.", "r²SCAN puts the magnetic metals Cr, Fe and Co too low in energy beside many of their compounds, so one that has been made can seem unstable, most of all where that element is among its competing phases.", "r²SCAN can give a metal moments that are too large, or that the real one lacks, and can choose the wrong order."], "caution": "The crystal's structure or ground state is in some doubt; see the notes after the results.", "structure": {"origin_choice": 2, "cell": {"a": 4.061, "b": 10.089, "c": 4.337}, "sites": [["Co", "2a", 0.25, 0.25, 0.1831], ["Co", "4e", 0.25, 0.0037, 0.1652], ["Co", "4e", 0.25, 0.1192, 0.6665], ["Ni", "4e", 0.25, 0.6234, 0.6664], ["Rh", "2b", 0.25, 0.75, 0.1654]], "relaxed_in": "r²SCAN", "starting_structure": "a calculated one from the Alexandria database"}, "values": {"mean_charges_e": {"Co": 0.13, "Ni": -0.11, "Rh": -0.44}, "charges_of_unlike_sites_e": {"Co1": 0.17, "Co2": 0.11, "Co3": 0.13}, "mean_basin_volumes_Å3": {"Co": 10.6, "Ni": 10.7, "Rh": 14.5}}, "ground_state": {"method": "r²SCAN", "program": "our DFT code", "energy_above_hull_meV_per_atom": 11, "magnetic_order": "ferromagnetic"}, "notes_on_the_results": {"notes": ["The remaining notes are on the crystal's structure and ground state.", "The ground state leaves out spin–orbit coupling, which is strong on Rh, and can change or remove the moments, and with them the order and any gap."]}, "run_times": {"this_property": ["Our DFT code, r²SCAN single point with Bader charges (16 atoms, 504 k-points, spin-polarised): 80 s on 16 vCPUs (AMD EPYC)."]}}